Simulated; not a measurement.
{"property": "cleavage", "host": "Re", "host_structure": "hcp", "plane": "(0 0 0 1)", "series": ["The cleavage of hcp Re", "The cleavage of hcp crystals on (0 0 0 1)"], "definition": "The work of separation is the energy to part the crystal at a cut, per unit area, and so is the sum of the two new faces' energies. The rigid one moves the two sides apart with no atom relaxed, and the traction is its slope with the opening. The cut is the one with the lowest relaxed work that was found in the plane's own cell, and the lowest work also counts any wider cell that was searched. Griffith's toughness is the stress intensity at which a sharp mode-I crack on this plane releases the lowest work, by anisotropic elasticity in plane strain. It is given as a range over the directions of the crack's front. It leaves out lattice trapping and plastic flow, so a ductile metal's real toughness is far higher. The z axis is the plane's normal, so a slab's upper face is (0 0 0 1).", "method": "r²SCAN in VASP 6.6.1 (a patched build), on 8 atoms that are 17.8 Å thick, in a cell of 2.76 × 2.76 Å at 60°, with about 12.5 Å of vacuum once they're apart. The learned potential PET-MAD ranked 1 cut of the plane's own cell, and searched the lowest for other forms, in 32 relaxations from shakes and bursts of heat. It searched 1 doubled cell and the 2×2 one likewise, for reconstructions and stepped cuts, in 179 more. r²SCAN then relaxed the starts that are listed, and every value and structure here is DFT's. No atom was added or removed, and a reconstruction of a longer period would be missed. Proposed forms in which a layer peels off, or a whole dense plane of a clean face slides onto other sites, were left out, since in a metastable crystal they begin another phase. The slab's middle, with 2 of its atoms, was held as in the crystal. The rest was relaxed on 169 k-points, and the energy is on 432 k-points, with Methfessel–Paxton smearing of 0.16 eV and, where its faces differ, a dipole correction. A relaxation had that only if the slab has a gap and its two vacuum levels differ by over 1 eV. The closed cell has the same points in the plane, and its cut was opened by lengthening its third vector, with fewer points along that as it opens, which can move the curve's tail by up to 3% of the work. All values are from plane waves to 600 eV and the PAW dataset Re_sv_GW (but Re_pv in PBEsol). Stresses were corrected for the basis's Pulay stress. Moments, parallel on each face, were tried on any d elements among the atoms that lose bonds. A magnetic state is given if it's over 4 meV lower, so where moments are just setting in, a traction can be too high by a few per cent of the peak. PBEsol, RPBE and r²SCAN+rVV10 repeated the key energies, and the traction at r²SCAN's peak, as single points on its structures, strained to their own lattices, but for r²SCAN+rVV10, which is on r²SCAN's. The other functionals had the starting moments of r²SCAN's magnetic states, and tried no others. Bader's charges are from critic2. Neighbours are listed out to 3.34 Å, or to 1.22 times the nearest one's distance if that is more, and gaps are those on the k-mesh. There is no spin–orbit coupling, zero-point motion or temperature.", "known_errors": "The main method missed its check against published measurements, most of them taken from abstracts or at second hand: Griffith's toughness was off by 64% (1.3 MPa√m) at the median of 12 measured planes of metallic crystals, and too low in 9, as plastic flow adds to the real one, and the order was right in 60% of the pairs whose measurements differ by over 30%. The plane of lowest toughness was one that is seen to cleave most readily in 36 of 47 crystals. In a sample of planes, a finer k-mesh or a thicker slab moved the work by under 1%, but by 3% where a face reconstructs deeply. Single points in a second code, our DFT code, on the same structures gave most works within 2%, and all within about 4%. With dispersion a slab still attracts its images: twice the vacuum raised such functionals' works by up to 0.013 J/m², which is 3% of a layered crystal's. A harder search of the wider cells was then added wherever a wider form competes, except in metallic elements, but such a plane may have a still lower one. The traction is that of the cut of the lowest rigid work, and on the learned potential another cut's peak is over 10% lower in 4% of planes.", "doubts": ["Some of these results are doubtful; see the notes after them."], "rigid_work_of_separation_J_per_m2": {"r2SCAN": 6.16, "PBEsol": 6.46, "RPBE": 5.41, "r2SCAN+rVV10": 6.96}, "relaxed_work_of_separation_J_per_m2": {"r2SCAN": 5.62, "PBEsol": 6.0, "RPBE": 4.95, "r2SCAN+rVV10": 6.42}, "agreement_on_the_lowest_work": "The methods span 1.47 J/m², or 26% of their mean size.", "peak_traction_GPa": {"r2SCAN": 44.3, "PBEsol": 45.8, "RPBE": 40.4, "r2SCAN+rVV10": 46.5}, "agreement_on_the_traction": "The methods span 6.1 GPa, or 14% of their mean size.", "opening_at_the_peak_r2SCAN_ang": 0.54, "Griffith_toughness_r2SCAN_MPa_sqrt_m": [1.76, 1.76], "stiffness_along_the_normal_r2SCAN_GPa": 707, "cut": {"bonds_broken_in_the_cell": "3 Re–Re of 2.74 Å", "outermost_atoms": "1 Re on both faces", "gap_between_its_atomic_planes_ang": 2.23, "bonds_broken_per_nm2": 45.6, "rigid_work_per_broken_bond_r2SCAN_eV": 0.84}, "perfect_crystal_r2SCAN": {"space_group": "P6_3/mmc (194)", "conventional_cell_to_which_the_indices_refer": {"a_ang": 2.756, "c_ang": 4.462, "gamma": 120.0}, "atoms": [{"element": "Re", "neighbours_ang": "6 Re at 2.740, 6 Re at 2.756", "bader_charge_e": 0.0}]}, "rigid_opening_r2SCAN": {"columns": ["opening_ang", "energy_J_per_m2", "traction_GPa"], "rows": ["0 | 0.0 | -0.01", "0.15 | 0.2 | 24.4", "0.3 | 0.68 | 37.9", "0.45 | 1.299 | 43.5", "0.54 | 1.695 | 44.3", "0.6 | 1.96 | 44.0", "0.8 | 2.805 | 39.9", "1.05 | 3.704 | 31.9", "1.4 | 4.625 | 21.3", "1.9 | 5.412 | 11.1", "2.6 | 5.903 | 3.95", "3.6 | 6.1 | 0.84", "apart | 6.156 | –"]}, "starts_on_the_coarser_mesh_r2SCAN": [{"start": "the rigid cut", "work_J_per_m2": 5.62, "ended": "as the one given"}, {"start": "a shake of the best", "work_J_per_m2": 5.62}], "relaxed_slab_r2SCAN": {"work_function_eV": 4.98, "outermost_atoms_of_either_face": [{"element": "Re", "depth_ang": 0.0, "moved_outwards_ang": -0.11, "moved_sideways_ang": 0.0, "neighbours_ang": "3 Re at 2.624, 6 Re at 2.756", "bader_charge_e": -0.08}, {"element": "Re", "depth_ang": 2.09, "moved_outwards_ang": 0.03, "moved_sideways_ang": 0.0, "neighbours_ang": "3 Re at 2.624, 6 Re at 2.756, 3 Re at 2.808", "bader_charge_e": 0.07}], "structure": {"cell_ang": [[2.756, 0.0, 0.0], [1.378, 2.387, 0.0], [0.0, 0.0, 28.1]], "atoms_ang": ["Re -1.378 -0.796 6.363", "Re -1.378 0.796 8.450", "Re -1.378 -0.796 10.763", "Re -1.378 0.796 12.943", "Re -1.378 -0.796 15.173", "Re -1.378 0.796 17.353", "Re -1.378 -0.796 19.666", "Re -1.378 0.796 21.752"]}}, "notes_on_the_results": {"doubts": ["In r²SCAN this structure is unstable, or nearly so, even with no load: its lowest phonon is 0.86i THz at q = (0.667, -0.333, 0.5), and its stiffness's least eigenvalue 165 GPa. So the values are those of a crystal that may distort only as far as its cell and symmetry allow.", "The clean slab's relaxation reaches its held middle, whose bonds changed by up to 1.5% and whose forces reach 0.6 eV/Å. So a thicker slab may give a lower work.", "The real crystal is stable. "]}, "run_times": ["r²SCAN relaxation of the crystal, in VASP (2 atoms): 520 s on 16 vCPUs (Intel Xeon).", "a search of cuts and their faces on the learned potential PET-MAD (8 atoms): 82 s on 16 vCPUs (Intel Xeon).", "r²SCAN relaxation of a slab, in VASP (8 atoms): 570 s on 16 vCPUs (Intel Xeon).", "r²SCAN trial of moments, in VASP (8 atoms): 526 s on 16 vCPUs (AMD EPYC).", "r²SCAN relaxation of a slab, from a shake, in VASP (8 atoms): 1,132 s on 16 vCPUs (AMD EPYC).", "r²SCAN single point of the closed cell, in VASP (8 atoms): 128 s on 16 vCPUs (AMD EPYC).", "r²SCAN single point of a slab, in VASP, 2 runs (8 atoms): 305 to 848 s each on 16 vCPUs (AMD EPYC).", "r²SCAN single point of a partly opened cut, in VASP, 11 runs (8 atoms): 215 to 837 s each on 16 vCPUs (AMD EPYC, Intel Xeon).", "PBEsol relaxation of the crystal, in VASP (2 atoms): 60 s on 16 vCPUs (AMD EPYC).", "PBEsol single point of the closed cell, in VASP (8 atoms): 59 s on 16 vCPUs (Intel Xeon).", "PBEsol single point of a slab, in VASP, 2 runs (8 atoms): 74 to 129 s each on 16 vCPUs (AMD EPYC, Intel Xeon).", "PBEsol single point of a partly opened cut, in VASP (8 atoms): 165 s on 16 vCPUs (AMD EPYC).", "RPBE relaxation of the crystal, in VASP (2 atoms): 86 s on 16 vCPUs (AMD EPYC).", "RPBE single point of the closed cell, in VASP (8 atoms): 66 s on 16 vCPUs (Intel Xeon).", "RPBE single point of a slab, in VASP, 2 runs (8 atoms): 146 to 157 s each on 16 vCPUs (AMD EPYC, Intel Xeon).", "RPBE single point of a partly opened cut, in VASP (8 atoms): 112 s on 16 vCPUs (AMD EPYC).", "r²SCAN+rVV10 single point of the closed cell, in VASP (8 atoms): 194 s on 16 vCPUs (AMD EPYC).", "r²SCAN+rVV10 single point of a slab, in VASP, 2 runs (8 atoms): 336 to 426 s each on 16 vCPUs (Intel Xeon).", "r²SCAN+rVV10 single point of a partly opened cut, in VASP (8 atoms): 445 s on 16 vCPUs (AMD EPYC).", "a search of faces in a wider cell on the learned potential PET-MAD, 2 runs (16 to 32 atoms): 141 to 425 s each on 16 vCPUs (AMD EPYC, Intel Xeon).", "r²SCAN phonons and stiffness of the unstrained crystal, in VASP (36 atoms): 6,871 s on 32 vCPUs (AMD EPYC)."]}